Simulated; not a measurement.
{"formula": "BaLaZn10", "space_group": "Pmmm", "property": "electric field gradients and quadrupole couplings", "method": {"name": "r²SCAN", "program": "dft", "known_error": "In our tests on 74 crystals, 83 quadrupole couplings of various elements lay typically 10% from the measured ones, and within 25% four times in five, though small ones can be far off."}, "notes": ["The gradients are for atoms at rest. Vzz is the tensor's principal value of largest size. A coupling is the size of eQVzz/h, for the isotope's tabulated quadrupole moment Q (Stone, IAEA, INDC(NDS)-0833, 2021). A site's number counts its element's sites in the structure's order."], "caution": "Some of these results are doubtful; see the notes after them.", "values": {"sites": {"Ba": {"Vzz_1e21_V_per_m2": 3.23, "asymmetry": 0.83, "isotope": "137Ba", "quadrupole_coupling_size_MHz": 18.4, "highest_NQR_line_MHz": 10.2}, "La": {"Vzz_1e21_V_per_m2": 1.71, "asymmetry": 0.31, "Vzz_axis": "along b", "isotope": "139La", "quadrupole_coupling_size_MHz": 8.54, "highest_NQR_line_MHz": 1.81}, "Zn1": {"Vzz_1e21_V_per_m2": 2.05, "asymmetry": 0.09, "isotope": "67Zn", "quadrupole_coupling_size_MHz": 6.05, "highest_NQR_line_MHz": 1.81}, "Zn2": {"Vzz_1e21_V_per_m2": 2.84, "asymmetry": 0.96, "isotope": "67Zn", "quadrupole_coupling_size_MHz": 8.39, "highest_NQR_line_MHz": 2.23}, "Zn3": {"Vzz_1e21_V_per_m2": -3.75, "asymmetry": 0.61, "isotope": "67Zn", "quadrupole_coupling_size_MHz": 11.1, "highest_NQR_line_MHz": 3.12}, "Zn4": {"Vzz_1e21_V_per_m2": -4.08, "asymmetry": 0.43, "isotope": "67Zn", "quadrupole_coupling_size_MHz": 12.0, "highest_NQR_line_MHz": 3.49}, "Zn5": {"Vzz_1e21_V_per_m2": -1.62, "asymmetry": 0.64, "isotope": "67Zn", "quadrupole_coupling_size_MHz": 4.78, "highest_NQR_line_MHz": 1.34}}}, "structure": {"cell": {"a": 4.217, "b": 5.542, "c": 9.609}, "sites": [["Ba", "1a", 0, 0, 0], ["La", "1g", 0, 0.5, 0.5], ["Zn", "1d", 0.5, 0, 0.5], ["Zn", "1f", 0.5, 0.5, 0], ["Zn", "2q", 0, 0, 0.3364], ["Zn", "2r", 0, 0.5, 0.171], ["Zn", "4v", 0.5, 0.2594, 0.2627]], "relaxed_in": "r²SCAN", "starting_structure": "a calculated one from the Alexandria database"}, "ground_state": {"method": "r²SCAN", "program": "dft", "energy_above_hull_meV_per_atom": 39, "magnetic_order": "none"}, "notes_on_the_results": {"notes": ["At La, a coarser mesh of k-points changes the gradient by 14%.", "At Ba, Zn1, Zn2, Zn3, Zn4 and Zn5, a coarser mesh of k-points may change the gradient by up to a quarter, or by 0.04 × 10²¹ V/m² where it is small.", "Where the asymmetry is near 1, Vzz's sign and axis say little."]}, "run_times": {"this_property": ["r²SCAN single point with electric field gradients (12 atoms, 880 k-points): 25 s on 16 vCPUs (AMD EPYC).", "r²SCAN single point with electric field gradients (12 atoms, 392 k-points): 39 s on 4 vCPUs (AMD EPYC).", "Together these used 9.3 vCPU-minutes."]}}